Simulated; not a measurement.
{"formula": "KBeP", "space_group": "C2/m", "property": "effective masses", "method": {"name": "r²SCAN without spin–orbit coupling or phonons, as the bare bands' conductivity masses, averaged over each edge's carriers at 300 K", "program": "The DFT code and BoltzTraP2 26.3.1", "known_error": "In our tests against HSE06 with spin–orbit coupling, r²SCAN's mean masses were 8% off for the electrons of 12 semiconductors and 13% off for the holes of nine, which were mostly too light."}, "notes": ["A carrier's mass is the harmonic mean over directions.", "The distance to the next band is the least at one k-point, among the states within 0.1 eV of the edge.", "Coordinates of k are in the reciprocal axes of the conventional cell.", "The remaining notes are on the crystal's structure and ground state.", "The gap in r²SCAN is typically 20 to 30% too narrow, by our tests."], "caution": "Some of these results are doubtful; see the notes after them.", "structure": {"cell": {"a": 12.736, "b": 3.712, "c": 5.964, "beta": 105.2}, "sites": [["K", "4i", 0.0887, 0, 0.3119], ["Be", "4i", 0.215, 0, 0.9145], ["P", "4i", 0.359, 0, 0.1994]], "relaxed_in": "r²SCAN", "starting_structure": "a calculated one from the Alexandria database"}, "values": {"electron_mass_mₑ": 0.98, "electron_masses_by_direction_mₑ": {"along b": 0.45, "at 16° from [101]": 1.5, "at 24° from [10−1]": 5.1}, "electron_density_of_states_mass_mₑ": 4.6, "effective_density_of_conduction_states_at_300_K_per_cm3": 2.5e+20, "conduction_bottom_at": "near k = (0.29, 0.47, 0.11)", "distance_to_the_next_conduction_band_eV": 0.08, "hole_mass_mₑ": 0.54, "hole_masses_by_direction_mₑ": {"along b": 0.18, "at 2° from c": 24, "at 2° from the normal to the bc plane": 45}, "hole_density_of_states_mass_mₑ": 3.5, "effective_density_of_valence_states_at_300_K_per_cm3": 1.6e+20, "valence_top_at": "zone-boundary point k = (1, 0, 0)", "distance_to_the_next_valence_band_eV": 0.16}, "ground_state": {"method": "r²SCAN", "program": "dft", "energy_above_hull_meV_per_atom": 0, "magnetic_order": "none"}, "notes_on_the_results": {"notes": ["HSE06 puts the conduction bottom near k = (0.27, 0.44, 0.22), so the electrons' masses may differ from these."]}, "run_times": {"this_property": ["r²SCAN single point with band energies, 3 runs (6 atoms, 72 k-points): from 7 s (bands at 1 k-point) to 15 s (bands at 252 k-points) on 4 vCPUs (Intel Xeon), summing to 33 s.", "r²SCAN single point with band energies, 3 runs (6 atoms, 72 k-points): from 6 s (bands at 289 k-points) to 7 s (bands at 320 k-points) on 16 vCPUs (Intel Xeon), summing to 19 s.", "BoltzTraP2, band interpolation and Boltzmann transport (6 atoms, 5 bands, 622 irreducible k-points): 9 s on 4 vCPUs (AMD EPYC).", "Together these used 7.9 vCPU-minutes."]}}